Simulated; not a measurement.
{"series": "dissociative adsorption, as the reaction changes (crystal: GaN; face: (0001)-2×2 with metal adatoms; cover of the other sites: none; at an adatom and the nearest rest atom (bare Ga and bare Ga))", "what_changes": "the reaction", "about": "These values are gathered from the members' own records, and the series may have further members that aren't given here. A pair of members is compared in the methods that have both. The methods disagree on it if two put it in opposite orders, each by more than any stated margin, and it's otherwise too close to tell if one is within that margin. Signs are counted likewise. A percentage is null where the mean size is within the margin. Agreement between methods doesn't show that they're right.", "quantities": [{"quantity": "the barrier from the lowest earlier minimum on the surface to the saddle, in eV", "methods_and_checks": ["Plane-wave PAW DFT on slabs in the DFT code, with no zero-point terms. A learned potential proposed the structures, r²SCAN+rVV10 converged them, and any other method is a single point on those. This sort of step missed our check against measurements. Against 3 measured activation energies of hydrides' and HCl's sticking on Si(001) and Ge(001), with zero-point terms added and the lowest of our mechanisms for each, r²SCAN+rVV10 was off by 0.33 eV on average (98% of their mean size), and too low in each. On the same structures the error was 0.26 eV (77%) in HSE06-D3(BJ), 0.21 eV (62%) in rev-vdW-DF2, 0.19 eV (57%) in RPBE. An apparent activation energy of sticking is only a rough measure of the saddle's energy from the gas. RPBE has no dispersion term, so can put a state that dispersion binds, as it does a large adsorbed molecule, far too high. The methods' agreement is therefore also counted without it."], "members": [{"member": "Al(CH₃)₃(g) → Al(CH₃)₂* + CH₃*", "note": "Its own record lists a doubt. Its path starts with one bond already parted, for which no saddle was located. ", "r²SCAN+rVV10": 0.04, "HSE06-D3(BJ)": 0.02, "rev-vdW-DF2": -0.02, "RPBE": -0.06, "ωB97M-V": 0.01}, {"member": "AlCl₃(g) → AlCl₂* + Cl*", "note": "No path was found."}, {"member": "AsH₃(g) → AsH₂* + H*", "r²SCAN+rVV10": 0.56, "HSE06-D3(BJ)": 0.6, "rev-vdW-DF2": 0.52, "RPBE": 0.56}, {"member": "B(C₂H₅)₃(g) → B(C₂H₅)₂* + C₂H₅*", "note": "Its own record lists a doubt. In its lowest product a bond of the surface's own has opened. Its reaction energy is for the product in which B(C₂H₅)₂ goes to the Ga rest atom and C₂H₅ to the Ga adatom, and its other values are for a path on which B(C₂H₅)₂ goes to the Ga adatom and C₂H₅ to the Ga rest atom.", "r²SCAN+rVV10": 0.71, "HSE06-D3(BJ)": 0.73, "rev-vdW-DF2": 0.72, "RPBE": 0.8, "ωB97M-V": 0.78}, {"member": "CH₄(g) → CH₃* + H*", "r²SCAN+rVV10": 1.11, "HSE06-D3(BJ)": 1.17, "rev-vdW-DF2": 1.14, "RPBE": 1.33}, {"member": "C₃H₈(g) → CH(CH₃)₂* + H*", "note": "Its own record lists a doubt. In its lowest product a bond of the surface's own has opened. Its reaction energy is for the product in which CH(CH₃)₂ goes to the Ga adatom and H to the Ga rest atom, and its other values are for a path on which CH(CH₃)₂ goes to the Ga rest atom and H to the Ga adatom.", "r²SCAN+rVV10": 1.45, "HSE06-D3(BJ)": 1.51, "rev-vdW-DF2": 1.5, "RPBE": 1.9}, {"member": "GaCl₃(g) → GaCl₂* + Cl*", "note": "Its own record lists a doubt. Its saddle is very loose, or another motion's.", "r²SCAN+rVV10": 0.53, "HSE06-D3(BJ)": 0.54, "rev-vdW-DF2": 0.43, "RPBE": 0.41}, {"member": "GeH₄(g) → GeH₃* + H*", "r²SCAN+rVV10": 0.59, "HSE06-D3(BJ)": 0.58, "rev-vdW-DF2": 0.54, "RPBE": 0.63}, {"member": "HCl(g) → Cl* + H*", "note": "No saddle was found, and the barrier is unknown."}, {"member": "H₂(g) → H* + H*", "r²SCAN+rVV10": 0.32, "HSE06-D3(BJ)": 0.38, "rev-vdW-DF2": 0.34, "RPBE": 0.39}, {"member": "H₂O(g) → OH* + H*", "r²SCAN+rVV10": 0.65, "HSE06-D3(BJ)": 0.73, "rev-vdW-DF2": 0.59, "RPBE": 0.64}, {"member": "In(CH₃)₃(g) → In(CH₃)₂* + CH₃*", "note": "No path was found."}, {"member": "NH₂N(CH₃)₂(g) → NH₂* + N(CH₃)₂*", "r²SCAN+rVV10": 0.85, "HSE06-D3(BJ)": 1.23, "rev-vdW-DF2": 0.81, "RPBE": 0.79}, {"member": "NH₃(g) → NH₂* + H*", "r²SCAN+rVV10": 1.23, "HSE06-D3(BJ)": 1.32, "rev-vdW-DF2": 1.16, "RPBE": 1.2}, {"member": "N₂H₄(g) → NH₂* + NH₂*", "r²SCAN+rVV10": 1.15, "HSE06-D3(BJ)": 1.5, "rev-vdW-DF2": 1.09, "RPBE": 1.06}, {"member": "N₂H₄(g) → N₂H₃* + H*", "r²SCAN+rVV10": 1.12, "HSE06-D3(BJ)": 1.22, "rev-vdW-DF2": 1.03, "RPBE": 1.09}, {"member": "PH₃(g) → PH₂* + H*", "r²SCAN+rVV10": 0.72, "HSE06-D3(BJ)": 0.76, "rev-vdW-DF2": 0.67, "RPBE": 0.69}, {"member": "SiH₂Cl₂(g) → SiH₂Cl* + Cl*", "note": "Its own record lists a doubt. In its lowest product a bond of the surface's own has opened. In its lowest product a fragment is also bonded to a further atom of the surface, and other members may have missed such a form.", "r²SCAN+rVV10": 0.11, "HSE06-D3(BJ)": 0.05, "rev-vdW-DF2": 0.09, "RPBE": 0.17}, {"member": "SiH₄(g) → SiH₃* + H*", "note": "Its own record lists a doubt. In its lowest product a fragment is also bonded to a further atom of the surface, and other members may have missed such a form. Its reaction energy is for the product in which SiH₃ goes to the Ga rest atom and H to the Ga adatom, and its other values are for a path on which SiH₃ goes to the Ga adatom and H to the Ga rest atom.", "r²SCAN+rVV10": 0.32, "HSE06-D3(BJ)": 0.31, "rev-vdW-DF2": 0.32, "RPBE": 0.29, "ωB97M-V": 0.45}, {"member": "Zn(C₂H₅)₂(g) → ZnC₂H₅* + C₂H₅*", "note": "A path with no barrier was found."}], "agreement": {"margin": 0.03, "all methods but RPBE": {"on_each_member's_sign": {"agree": 15, "disagree": 0, "too_close_to_tell": 1}, "on_each_pair's_order": {"agree": 105, "disagree": 4, "too_close_to_tell": 11}}, "all methods": {"on_each_member's_sign": {"agree": 15, "disagree": 1}, "on_each_pair's_order": {"agree": 102, "disagree": 5, "too_close_to_tell": 13}}, "HSE06-D3(BJ) against r²SCAN+rVV10": {"on_each_member's_sign": {"agree": 15, "disagree": 0, "too_close_to_tell": 1}, "on_each_pair's_order": {"agree": 107, "disagree": 2, "too_close_to_tell": 11}, "mean_difference": 0.0744, "mean_absolute_difference_as_percent_of_the_mean_size": 12.1, "mean_absolute_difference_in_changes_between_members_as_percent_of_their_mean_size": 24.6}, "rev-vdW-DF2 against r²SCAN+rVV10": {"on_each_member's_sign": {"agree": 15, "disagree": 0, "too_close_to_tell": 1}, "on_each_pair's_order": {"agree": 112, "disagree": 1, "too_close_to_tell": 7}, "mean_difference": -0.0331, "mean_absolute_difference_as_percent_of_the_mean_size": 6.5, "mean_absolute_difference_in_changes_between_members_as_percent_of_their_mean_size": 10.5}, "ωB97M-V against r²SCAN+rVV10": {"on_each_member's_sign": {"agree": 2, "disagree": 0, "too_close_to_tell": 1}, "on_each_pair's_order": {"agree": 3, "disagree": 0}, "mean_difference": 0.0567, "mean_absolute_difference_as_percent_of_the_mean_size": 21.5, "mean_absolute_difference_in_changes_between_members_as_percent_of_their_mean_size": 23.9}, "RPBE against r²SCAN+rVV10": {"on_each_member's_sign": {"agree": 15, "disagree": 1}, "on_each_pair's_order": {"agree": 109, "disagree": 2, "too_close_to_tell": 9}, "mean_difference": 0.0269, "mean_absolute_difference_as_percent_of_the_mean_size": 12.5, "mean_absolute_difference_in_changes_between_members_as_percent_of_their_mean_size": 29.2}}}, {"quantity": "the largest rise on the whole way from the reactants to the products, any desorption included, in eV", "methods_and_checks": ["Plane-wave PAW DFT on slabs in the DFT code, with no zero-point terms. A learned potential proposed the structures, r²SCAN+rVV10 converged them, and any other method is a single point on those. This sort of step missed our check against measurements. Against 3 measured activation energies of hydrides' and HCl's sticking on Si(001) and Ge(001), with zero-point terms added and the lowest of our mechanisms for each, r²SCAN+rVV10 was off by 0.33 eV on average (98% of their mean size), and too low in each. On the same structures the error was 0.26 eV (77%) in HSE06-D3(BJ), 0.21 eV (62%) in rev-vdW-DF2, 0.19 eV (57%) in RPBE. An apparent activation energy of sticking is only a rough measure of the saddle's energy from the gas. RPBE has no dispersion term, so can put a state that dispersion binds, as it does a large adsorbed molecule, far too high. The methods' agreement is therefore also counted without it."], "members": [{"member": "Al(CH₃)₃(g) → Al(CH₃)₂* + CH₃*", "note": "Its own record lists a doubt. Its path starts with one bond already parted, for which no saddle was located. ", "r²SCAN+rVV10": 0.04, "HSE06-D3(BJ)": 0.02, "rev-vdW-DF2": 0.0, "RPBE": 0.0, "ωB97M-V": 0.01}, {"member": "AlCl₃(g) → AlCl₂* + Cl*", "note": "No path was found."}, {"member": "AsH₃(g) → AsH₂* + H*", "r²SCAN+rVV10": 0.56, "HSE06-D3(BJ)": 0.6, "rev-vdW-DF2": 0.52, "RPBE": 0.56}, {"member": "B(C₂H₅)₃(g) → B(C₂H₅)₂* + C₂H₅*", "note": "Its own record lists a doubt. In its lowest product a bond of the surface's own has opened. Its reaction energy is for the product in which B(C₂H₅)₂ goes to the Ga rest atom and C₂H₅ to the Ga adatom, and its other values are for a path on which B(C₂H₅)₂ goes to the Ga adatom and C₂H₅ to the Ga rest atom.", "r²SCAN+rVV10": 0.71, "HSE06-D3(BJ)": 0.73, "rev-vdW-DF2": 0.72, "RPBE": 1.62, "ωB97M-V": 0.78}, {"member": "CH₄(g) → CH₃* + H*", "r²SCAN+rVV10": 1.11, "HSE06-D3(BJ)": 1.17, "rev-vdW-DF2": 1.14, "RPBE": 1.63}, {"member": "C₃H₈(g) → CH(CH₃)₂* + H*", "note": "Its own record lists a doubt. In its lowest product a bond of the surface's own has opened. Its reaction energy is for the product in which CH(CH₃)₂ goes to the Ga adatom and H to the Ga rest atom, and its other values are for a path on which CH(CH₃)₂ goes to the Ga rest atom and H to the Ga adatom.", "r²SCAN+rVV10": 1.45, "HSE06-D3(BJ)": 1.51, "rev-vdW-DF2": 1.5, "RPBE": 2.22}, {"member": "GaCl₃(g) → GaCl₂* + Cl*", "note": "Its own record lists a doubt. Its saddle is very loose, or another motion's.", "r²SCAN+rVV10": 0.53, "HSE06-D3(BJ)": 0.54, "rev-vdW-DF2": 0.43, "RPBE": 0.41}, {"member": "GeH₄(g) → GeH₃* + H*", "r²SCAN+rVV10": 0.59, "HSE06-D3(BJ)": 0.58, "rev-vdW-DF2": 0.54, "RPBE": 0.75}, {"member": "HCl(g) → Cl* + H*", "note": "No saddle was found, and the barrier is unknown."}, {"member": "H₂(g) → H* + H*", "r²SCAN+rVV10": 0.32, "HSE06-D3(BJ)": 0.38, "rev-vdW-DF2": 0.34, "RPBE": 0.49}, {"member": "H₂O(g) → OH* + H*", "r²SCAN+rVV10": 0.65, "HSE06-D3(BJ)": 0.73, "rev-vdW-DF2": 0.59, "RPBE": 0.64}, {"member": "In(CH₃)₃(g) → In(CH₃)₂* + CH₃*", "note": "No path was found."}, {"member": "NH₂N(CH₃)₂(g) → NH₂* + N(CH₃)₂*", "r²SCAN+rVV10": 0.85, "HSE06-D3(BJ)": 1.23, "rev-vdW-DF2": 0.81, "RPBE": 0.79}, {"member": "NH₃(g) → NH₂* + H*", "r²SCAN+rVV10": 1.23, "HSE06-D3(BJ)": 1.32, "rev-vdW-DF2": 1.16, "RPBE": 1.2}, {"member": "N₂H₄(g) → NH₂* + NH₂*", "r²SCAN+rVV10": 1.15, "HSE06-D3(BJ)": 1.5, "rev-vdW-DF2": 1.09, "RPBE": 1.06}, {"member": "N₂H₄(g) → N₂H₃* + H*", "r²SCAN+rVV10": 1.12, "HSE06-D3(BJ)": 1.22, "rev-vdW-DF2": 1.03, "RPBE": 1.09}, {"member": "PH₃(g) → PH₂* + H*", "r²SCAN+rVV10": 0.72, "HSE06-D3(BJ)": 0.76, "rev-vdW-DF2": 0.67, "RPBE": 0.69}, {"member": "SiH₂Cl₂(g) → SiH₂Cl* + Cl*", "note": "Its own record lists a doubt. In its lowest product a bond of the surface's own has opened. In its lowest product a fragment is also bonded to a further atom of the surface, and other members may have missed such a form.", "r²SCAN+rVV10": 0.11, "HSE06-D3(BJ)": 0.05, "rev-vdW-DF2": 0.09, "RPBE": 0.51}, {"member": "SiH₄(g) → SiH₃* + H*", "note": "Its own record lists a doubt. In its lowest product a fragment is also bonded to a further atom of the surface, and other members may have missed such a form. Its reaction energy is for the product in which SiH₃ goes to the Ga rest atom and H to the Ga adatom, and its other values are for a path on which SiH₃ goes to the Ga adatom and H to the Ga rest atom.", "r²SCAN+rVV10": 0.32, "HSE06-D3(BJ)": 0.31, "rev-vdW-DF2": 0.32, "RPBE": 0.4, "ωB97M-V": 0.45}, {"member": "Zn(C₂H₅)₂(g) → ZnC₂H₅* + C₂H₅*", "note": "No saddle was found. Its own record lists a doubt.", "r²SCAN+rVV10": 0.0}], "agreement": {"margin": 0.03, "all methods but RPBE": {"on_each_member's_sign": {"agree": 15, "disagree": 0, "too_close_to_tell": 1}, "on_each_pair's_order": {"agree": 105, "disagree": 4, "too_close_to_tell": 11}}, "all methods": {"on_each_member's_sign": {"agree": 15, "disagree": 0, "too_close_to_tell": 1}, "on_each_pair's_order": {"agree": 93, "disagree": 14, "too_close_to_tell": 13}}, "HSE06-D3(BJ) against r²SCAN+rVV10": {"on_each_member's_sign": {"agree": 15, "disagree": 0, "too_close_to_tell": 1}, "on_each_pair's_order": {"agree": 107, "disagree": 2, "too_close_to_tell": 11}, "mean_difference": 0.0744, "mean_absolute_difference_as_percent_of_the_mean_size": 12.1, "mean_absolute_difference_in_changes_between_members_as_percent_of_their_mean_size": 24.6}, "rev-vdW-DF2 against r²SCAN+rVV10": {"on_each_member's_sign": {"agree": 15, "disagree": 0, "too_close_to_tell": 1}, "on_each_pair's_order": {"agree": 112, "disagree": 1, "too_close_to_tell": 7}, "mean_difference": -0.0319, "mean_absolute_difference_as_percent_of_the_mean_size": 6.4, "mean_absolute_difference_in_changes_between_members_as_percent_of_their_mean_size": 10.4}, "ωB97M-V against r²SCAN+rVV10": {"on_each_member's_sign": {"agree": 2, "disagree": 0, "too_close_to_tell": 1}, "on_each_pair's_order": {"agree": 3, "disagree": 0}, "mean_difference": 0.0567, "mean_absolute_difference_as_percent_of_the_mean_size": 21.5, "mean_absolute_difference_in_changes_between_members_as_percent_of_their_mean_size": 23.9}, "RPBE against r²SCAN+rVV10": {"on_each_member's_sign": {"agree": 15, "disagree": 0, "too_close_to_tell": 1}, "on_each_pair's_order": {"agree": 100, "disagree": 11, "too_close_to_tell": 9}, "mean_difference": 0.163, "mean_absolute_difference_as_percent_of_the_mean_size": 29.8, "mean_absolute_difference_in_changes_between_members_as_percent_of_their_mean_size": 68.4}}}, {"quantity": "the saddle's energy from the gas, in eV", "methods_and_checks": ["Plane-wave PAW DFT on slabs in the DFT code, with no zero-point terms. A learned potential proposed the structures, r²SCAN+rVV10 converged them, and any other method is a single point on those. This sort of step missed our check against measurements. Against 3 measured activation energies of hydrides' and HCl's sticking on Si(001) and Ge(001), with zero-point terms added and the lowest of our mechanisms for each, r²SCAN+rVV10 was off by 0.33 eV on average (98% of their mean size), and too low in each. On the same structures the error was 0.26 eV (77%) in HSE06-D3(BJ), 0.21 eV (62%) in rev-vdW-DF2, 0.19 eV (57%) in RPBE. An apparent activation energy of sticking is only a rough measure of the saddle's energy from the gas. RPBE has no dispersion term, so can put a state that dispersion binds, as it does a large adsorbed molecule, far too high. The methods' agreement is therefore also counted without it."], "members": [{"member": "Al(CH₃)₃(g) → Al(CH₃)₂* + CH₃*", "note": "Its own record lists a doubt. Its path starts with one bond already parted, for which no saddle was located. ", "r²SCAN+rVV10": -1.75, "HSE06-D3(BJ)": -2.0, "rev-vdW-DF2": -1.46, "RPBE": -0.58, "ωB97M-V": -1.88}, {"member": "AlCl₃(g) → AlCl₂* + Cl*", "note": "No path was found."}, {"member": "AsH₃(g) → AsH₂* + H*", "r²SCAN+rVV10": -0.53, "HSE06-D3(BJ)": -0.69, "rev-vdW-DF2": -0.34, "RPBE": 0.32}, {"member": "B(C₂H₅)₃(g) → B(C₂H₅)₂* + C₂H₅*", "note": "Its own record lists a doubt. In its lowest product a bond of the surface's own has opened. Its reaction energy is for the product in which B(C₂H₅)₂ goes to the Ga rest atom and C₂H₅ to the Ga adatom, and its other values are for a path on which B(C₂H₅)₂ goes to the Ga adatom and C₂H₅ to the Ga rest atom.", "r²SCAN+rVV10": -0.21, "HSE06-D3(BJ)": -0.41, "rev-vdW-DF2": 0.09, "RPBE": 1.62, "ωB97M-V": -0.25}, {"member": "CH₄(g) → CH₃* + H*", "r²SCAN+rVV10": 0.9, "HSE06-D3(BJ)": 0.92, "rev-vdW-DF2": 1.02, "RPBE": 1.63}, {"member": "C₃H₈(g) → CH(CH₃)₂* + H*", "note": "Its own record lists a doubt. In its lowest product a bond of the surface's own has opened. Its reaction energy is for the product in which CH(CH₃)₂ goes to the Ga adatom and H to the Ga rest atom, and its other values are for a path on which CH(CH₃)₂ goes to the Ga rest atom and H to the Ga adatom.", "r²SCAN+rVV10": 1.1, "HSE06-D3(BJ)": 1.07, "rev-vdW-DF2": 1.21, "RPBE": 2.22}, {"member": "GaCl₃(g) → GaCl₂* + Cl*", "note": "Its own record lists a doubt. Its saddle is very loose, or another motion's.", "r²SCAN+rVV10": -2.65, "HSE06-D3(BJ)": -2.92, "rev-vdW-DF2": -2.49, "RPBE": -1.46}, {"member": "GeH₄(g) → GeH₃* + H*", "r²SCAN+rVV10": 0.01, "HSE06-D3(BJ)": -0.09, "rev-vdW-DF2": 0.1, "RPBE": 0.75}, {"member": "HCl(g) → Cl* + H*", "note": "No saddle was found, and the barrier is unknown."}, {"member": "H₂(g) → H* + H*", "r²SCAN+rVV10": 0.11, "HSE06-D3(BJ)": 0.14, "rev-vdW-DF2": 0.22, "RPBE": 0.49}, {"member": "H₂O(g) → OH* + H*", "r²SCAN+rVV10": -0.74, "HSE06-D3(BJ)": -0.59, "rev-vdW-DF2": -0.55, "RPBE": -0.02}, {"member": "In(CH₃)₃(g) → In(CH₃)₂* + CH₃*", "note": "No path was found."}, {"member": "NH₂N(CH₃)₂(g) → NH₂* + N(CH₃)₂*", "r²SCAN+rVV10": -0.78, "HSE06-D3(BJ)": -0.44, "rev-vdW-DF2": -0.56, "RPBE": 0.38}, {"member": "NH₃(g) → NH₂* + H*", "r²SCAN+rVV10": -0.62, "HSE06-D3(BJ)": -0.55, "rev-vdW-DF2": -0.44, "RPBE": 0.17}, {"member": "N₂H₄(g) → NH₂* + NH₂*", "r²SCAN+rVV10": -0.75, "HSE06-D3(BJ)": -0.4, "rev-vdW-DF2": -0.54, "RPBE": 0.15}, {"member": "N₂H₄(g) → N₂H₃* + H*", "r²SCAN+rVV10": -0.78, "HSE06-D3(BJ)": -0.68, "rev-vdW-DF2": -0.6, "RPBE": 0.18}, {"member": "PH₃(g) → PH₂* + H*", "r²SCAN+rVV10": -0.58, "HSE06-D3(BJ)": -0.68, "rev-vdW-DF2": -0.4, "RPBE": 0.24}, {"member": "SiH₂Cl₂(g) → SiH₂Cl* + Cl*", "note": "Its own record lists a doubt. In its lowest product a bond of the surface's own has opened. In its lowest product a fragment is also bonded to a further atom of the surface, and other members may have missed such a form.", "r²SCAN+rVV10": -0.55, "HSE06-D3(BJ)": -0.79, "rev-vdW-DF2": -0.43, "RPBE": 0.51}, {"member": "SiH₄(g) → SiH₃* + H*", "note": "Its own record lists a doubt. In its lowest product a fragment is also bonded to a further atom of the surface, and other members may have missed such a form. Its reaction energy is for the product in which SiH₃ goes to the Ga rest atom and H to the Ga adatom, and its other values are for a path on which SiH₃ goes to the Ga adatom and H to the Ga rest atom.", "r²SCAN+rVV10": -0.25, "HSE06-D3(BJ)": -0.35, "rev-vdW-DF2": -0.11, "RPBE": 0.4, "ωB97M-V": -0.13}, {"member": "Zn(C₂H₅)₂(g) → ZnC₂H₅* + C₂H₅*", "note": "A path with no barrier was found."}], "agreement": {"margin": 0.03, "all methods but RPBE": {"on_each_member's_sign": {"agree": 14, "disagree": 2}, "on_each_pair's_order": {"agree": 91, "disagree": 17, "too_close_to_tell": 12}}, "all methods": {"on_each_member's_sign": {"agree": 5, "disagree": 10, "too_close_to_tell": 1}, "on_each_pair's_order": {"agree": 83, "disagree": 25, "too_close_to_tell": 12}}, "HSE06-D3(BJ) against r²SCAN+rVV10": {"on_each_member's_sign": {"agree": 15, "disagree": 0, "too_close_to_tell": 1}, "on_each_pair's_order": {"agree": 92, "disagree": 17, "too_close_to_tell": 11}, "mean_difference": -0.0244, "mean_absolute_difference_as_percent_of_the_mean_size": 20.4, "mean_absolute_difference_in_changes_between_members_as_percent_of_their_mean_size": 23.4}, "rev-vdW-DF2 against r²SCAN+rVV10": {"on_each_member's_sign": {"agree": 14, "disagree": 1, "too_close_to_tell": 1}, "on_each_pair's_order": {"agree": 111, "disagree": 0, "too_close_to_tell": 9}, "mean_difference": 0.174, "mean_absolute_difference_as_percent_of_the_mean_size": 22.7, "mean_absolute_difference_in_changes_between_members_as_percent_of_their_mean_size": 7.3}, "ωB97M-V against r²SCAN+rVV10": {"on_each_member's_sign": {"agree": 3, "disagree": 0}, "on_each_pair's_order": {"agree": 2, "disagree": 1}, "mean_difference": -0.0167, "mean_absolute_difference_as_percent_of_the_mean_size": 13.1, "mean_absolute_difference_in_changes_between_members_as_percent_of_their_mean_size": 16.2}, "RPBE against r²SCAN+rVV10": {"on_each_member's_sign": {"agree": 5, "disagree": 9, "too_close_to_tell": 2}, "on_each_pair's_order": {"agree": 100, "disagree": 9, "too_close_to_tell": 11}, "mean_difference": 0.942, "mean_absolute_difference_as_percent_of_the_mean_size": 122.4, "mean_absolute_difference_in_changes_between_members_as_percent_of_their_mean_size": 36.9}}}, {"quantity": "the reaction energy, in eV", "methods_and_checks": ["Plane-wave PAW DFT on slabs in the DFT code, with no zero-point terms. A learned potential proposed the structures, r²SCAN+rVV10 converged them, and any other method is a single point on those. This sort of step missed our check against measurements. Against 3 measured activation energies of hydrides' and HCl's sticking on Si(001) and Ge(001), with zero-point terms added and the lowest of our mechanisms for each, r²SCAN+rVV10 was off by 0.33 eV on average (98% of their mean size), and too low in each. On the same structures the error was 0.26 eV (77%) in HSE06-D3(BJ), 0.21 eV (62%) in rev-vdW-DF2, 0.19 eV (57%) in RPBE. An apparent activation energy of sticking is only a rough measure of the saddle's energy from the gas. RPBE has no dispersion term, so can put a state that dispersion binds, as it does a large adsorbed molecule, far too high. The methods' agreement is therefore also counted without it."], "members": [{"member": "Al(CH₃)₃(g) → Al(CH₃)₂* + CH₃*", "note": "Its own record lists a doubt. ", "r²SCAN+rVV10": -2.04, "HSE06-D3(BJ)": -2.33, "rev-vdW-DF2": -1.73, "RPBE": -0.84, "ωB97M-V": -2.07}, {"member": "AlCl₃(g) → AlCl₂* + Cl*", "note": "Its own record says why its value may be off, so it's left out here."}, {"member": "AsH₃(g) → AsH₂* + H*", "r²SCAN+rVV10": -1.82, "HSE06-D3(BJ)": -2.03, "rev-vdW-DF2": -1.6, "RPBE": -0.94}, {"member": "B(C₂H₅)₃(g) → B(C₂H₅)₂* + C₂H₅*", "note": "Its own record lists a doubt. In its lowest product a bond of the surface's own has opened. Its reaction energy is for the product in which B(C₂H₅)₂ goes to the Ga rest atom and C₂H₅ to the Ga adatom, and its other values are for a path on which B(C₂H₅)₂ goes to the Ga adatom and C₂H₅ to the Ga rest atom.", "r²SCAN+rVV10": -0.79, "HSE06-D3(BJ)": -0.98, "rev-vdW-DF2": -0.55, "RPBE": 0.61, "ωB97M-V": -1.02}, {"member": "CH₄(g) → CH₃* + H*", "r²SCAN+rVV10": -0.94, "HSE06-D3(BJ)": -0.97, "rev-vdW-DF2": -0.74, "RPBE": -0.14}, {"member": "C₃H₈(g) → CH(CH₃)₂* + H*", "note": "Its own record lists a doubt. In its lowest product a bond of the surface's own has opened. Its reaction energy is for the product in which CH(CH₃)₂ goes to the Ga adatom and H to the Ga rest atom, and its other values are for a path on which CH(CH₃)₂ goes to the Ga rest atom and H to the Ga adatom.", "r²SCAN+rVV10": -0.64, "HSE06-D3(BJ)": -0.68, "rev-vdW-DF2": -0.47, "RPBE": -0.06}, {"member": "GaCl₃(g) → GaCl₂* + Cl*", "note": "Its own record lists a doubt.", "r²SCAN+rVV10": -3.59, "HSE06-D3(BJ)": -3.87, "rev-vdW-DF2": -3.42, "RPBE": -2.07}, {"member": "GeH₄(g) → GeH₃* + H*", "r²SCAN+rVV10": -1.7, "HSE06-D3(BJ)": -1.88, "rev-vdW-DF2": -1.5, "RPBE": -0.85}, {"member": "HCl(g) → Cl* + H*", "note": "Its own record lists a doubt. In its lowest product a fragment is also bonded to a further atom of the surface, and other members may have missed such a form. Its reaction energy is for the product in which Cl goes to the Ga rest atom and H to the Ga adatom, and its other values are for a path on which Cl goes to the Ga adatom and H to the Ga rest atom.", "r²SCAN+rVV10": -2.48, "HSE06-D3(BJ)": -2.5, "rev-vdW-DF2": -2.22, "RPBE": -1.66}, {"member": "H₂(g) → H* + H*", "r²SCAN+rVV10": -1.28, "HSE06-D3(BJ)": -1.31, "rev-vdW-DF2": -1.08, "RPBE": -0.8}, {"member": "H₂O(g) → OH* + H*", "r²SCAN+rVV10": -1.75, "HSE06-D3(BJ)": -1.64, "rev-vdW-DF2": -1.48, "RPBE": -0.99}, {"member": "In(CH₃)₃(g) → In(CH₃)₂* + CH₃*", "note": "Its value was withheld."}, {"member": "NH₂N(CH₃)₂(g) → NH₂* + N(CH₃)₂*", "r²SCAN+rVV10": -3.58, "HSE06-D3(BJ)": -3.59, "rev-vdW-DF2": -3.15, "RPBE": -2.61}, {"member": "NH₃(g) → NH₂* + H*", "r²SCAN+rVV10": -1.38, "HSE06-D3(BJ)": -1.35, "rev-vdW-DF2": -1.13, "RPBE": -0.56}, {"member": "N₂H₄(g) → NH₂* + NH₂*", "r²SCAN+rVV10": -3.93, "HSE06-D3(BJ)": -3.86, "rev-vdW-DF2": -3.48, "RPBE": -2.99}, {"member": "N₂H₄(g) → N₂H₃* + H*", "r²SCAN+rVV10": -1.39, "HSE06-D3(BJ)": -1.35, "rev-vdW-DF2": -1.15, "RPBE": -0.41}, {"member": "PH₃(g) → PH₂* + H*", "r²SCAN+rVV10": -1.66, "HSE06-D3(BJ)": -1.83, "rev-vdW-DF2": -1.45, "RPBE": -0.81}, {"member": "SiH₂Cl₂(g) → SiH₂Cl* + Cl*", "note": "Its own record lists a doubt. In its lowest product a bond of the surface's own has opened. In its lowest product a fragment is also bonded to a further atom of the surface, and other members may have missed such a form.", "r²SCAN+rVV10": -2.2, "HSE06-D3(BJ)": -2.47, "rev-vdW-DF2": -1.97, "RPBE": -0.77}, {"member": "SiH₄(g) → SiH₃* + H*", "note": "Its own record lists a doubt. In its lowest product a fragment is also bonded to a further atom of the surface, and other members may have missed such a form. Its reaction energy is for the product in which SiH₃ goes to the Ga rest atom and H to the Ga adatom, and its other values are for a path on which SiH₃ goes to the Ga adatom and H to the Ga rest atom.", "r²SCAN+rVV10": -1.5, "HSE06-D3(BJ)": -1.7, "rev-vdW-DF2": -1.31, "RPBE": -0.7}, {"member": "Zn(C₂H₅)₂(g) → ZnC₂H₅* + C₂H₅*", "note": "Other bonds changed too, so its value isn't this step's."}], "agreement": {"margin": 0.03, "all methods but RPBE": {"on_each_member's_sign": {"agree": 17, "disagree": 0}, "on_each_pair's_order": {"agree": 128, "disagree": 3, "too_close_to_tell": 5}}, "all methods": {"on_each_member's_sign": {"agree": 16, "disagree": 1}, "on_each_pair's_order": {"agree": 112, "disagree": 16, "too_close_to_tell": 8}}, "HSE06-D3(BJ) against r²SCAN+rVV10": {"on_each_member's_sign": {"agree": 17, "disagree": 0}, "on_each_pair's_order": {"agree": 128, "disagree": 3, "too_close_to_tell": 5}, "mean_difference": -0.0982, "mean_absolute_difference_as_percent_of_the_mean_size": 6.6, "mean_absolute_difference_in_changes_between_members_as_percent_of_their_mean_size": 14.1}, "rev-vdW-DF2 against r²SCAN+rVV10": {"on_each_member's_sign": {"agree": 17, "disagree": 0}, "on_each_pair's_order": {"agree": 132, "disagree": 0, "too_close_to_tell": 4}, "mean_difference": 0.249, "mean_absolute_difference_as_percent_of_the_mean_size": 13.0, "mean_absolute_difference_in_changes_between_members_as_percent_of_their_mean_size": 7.6}, "ωB97M-V against r²SCAN+rVV10": {"on_each_member's_sign": {"agree": 2, "disagree": 0}, "on_each_pair's_order": {"agree": 1, "disagree": 0}, "mean_difference": -0.13, "mean_absolute_difference_as_percent_of_the_mean_size": 9.2, "mean_absolute_difference_in_changes_between_members_as_percent_of_their_mean_size": 16.0}, "RPBE against r²SCAN+rVV10": {"on_each_member's_sign": {"agree": 16, "disagree": 1}, "on_each_pair's_order": {"agree": 118, "disagree": 12, "too_close_to_tell": 6}, "mean_difference": 0.946, "mean_absolute_difference_as_percent_of_the_mean_size": 49.2, "mean_absolute_difference_in_changes_between_members_as_percent_of_their_mean_size": 29.2}}}, {"quantity": "the adsorption energy, in eV", "methods_and_checks": ["Plane-wave PAW DFT on slabs in the DFT code, with no zero-point terms. A learned potential proposed the structures, r²SCAN+rVV10 converged them, and any other method is a single point on those. This sort of step missed our check against measurements. Against 3 measured activation energies of hydrides' and HCl's sticking on Si(001) and Ge(001), with zero-point terms added and the lowest of our mechanisms for each, r²SCAN+rVV10 was off by 0.33 eV on average (98% of their mean size), and too low in each. On the same structures the error was 0.26 eV (77%) in HSE06-D3(BJ), 0.21 eV (62%) in rev-vdW-DF2, 0.19 eV (57%) in RPBE. An apparent activation energy of sticking is only a rough measure of the saddle's energy from the gas. RPBE has no dispersion term, so can put a state that dispersion binds, as it does a large adsorbed molecule, far too high. The methods' agreement is therefore also counted without it."], "members": [{"member": "AlCl₃(g) → AlCl₂* + Cl*", "note": "Its own record lists a doubt. In its lowest product a bond of the surface's own has opened. In its lowest product a fragment is also bonded to a further atom of the surface, and other members may have missed such a form.", "r²SCAN+rVV10": -2.45, "HSE06-D3(BJ)": -2.81, "rev-vdW-DF2": -2.19, "RPBE": -1.24}, {"member": "AsH₃(g) → AsH₂* + H*", "r²SCAN+rVV10": -1.09, "HSE06-D3(BJ)": -1.29, "rev-vdW-DF2": -0.85, "RPBE": -0.24}, {"member": "B(C₂H₅)₃(g) → B(C₂H₅)₂* + C₂H₅*", "note": "Its own record lists a doubt. In its lowest product a bond of the surface's own has opened. Its reaction energy is for the product in which B(C₂H₅)₂ goes to the Ga rest atom and C₂H₅ to the Ga adatom, and its other values are for a path on which B(C₂H₅)₂ goes to the Ga adatom and C₂H₅ to the Ga rest atom.", "r²SCAN+rVV10": -0.91, "HSE06-D3(BJ)": -1.14, "rev-vdW-DF2": -0.63, "RPBE": 0.82, "ωB97M-V": -1.03}, {"member": "CH₄(g) → CH₃* + H*", "r²SCAN+rVV10": -0.21, "HSE06-D3(BJ)": -0.25, "rev-vdW-DF2": -0.12, "RPBE": 0.3}, {"member": "C₃H₈(g) → CH(CH₃)₂* + H*", "note": "Its own record lists a doubt. In its lowest product a bond of the surface's own has opened. Its reaction energy is for the product in which CH(CH₃)₂ goes to the Ga adatom and H to the Ga rest atom, and its other values are for a path on which CH(CH₃)₂ goes to the Ga rest atom and H to the Ga adatom.", "r²SCAN+rVV10": -0.36, "HSE06-D3(BJ)": -0.44, "rev-vdW-DF2": -0.29, "RPBE": 0.31}, {"member": "GaCl₃(g) → GaCl₂* + Cl*", "note": "Its own record lists a doubt. In its adsorbed state a bond of the surface's own has already changed.", "r²SCAN+rVV10": -3.18, "HSE06-D3(BJ)": -3.45, "rev-vdW-DF2": -2.92, "RPBE": -1.87}, {"member": "GeH₄(g) → GeH₃* + H*", "r²SCAN+rVV10": -0.58, "HSE06-D3(BJ)": -0.67, "rev-vdW-DF2": -0.44, "RPBE": 0.11}, {"member": "HCl(g) → Cl* + H*", "note": "Its own record lists a doubt. In its lowest product a fragment is also bonded to a further atom of the surface, and other members may have missed such a form. Its reaction energy is for the product in which Cl goes to the Ga rest atom and H to the Ga adatom, and its other values are for a path on which Cl goes to the Ga adatom and H to the Ga rest atom.", "r²SCAN+rVV10": -0.26, "HSE06-D3(BJ)": -0.27, "rev-vdW-DF2": -0.19, "RPBE": -0.02}, {"member": "H₂(g) → H* + H*", "r²SCAN+rVV10": -0.21, "HSE06-D3(BJ)": -0.24, "rev-vdW-DF2": -0.11, "RPBE": 0.1}, {"member": "H₂O(g) → OH* + H*", "r²SCAN+rVV10": -1.39, "HSE06-D3(BJ)": -1.32, "rev-vdW-DF2": -1.14, "RPBE": -0.66}, {"member": "NH₂N(CH₃)₂(g) → NH₂* + N(CH₃)₂*", "r²SCAN+rVV10": -1.63, "HSE06-D3(BJ)": -1.66, "rev-vdW-DF2": -1.38, "RPBE": -0.41}, {"member": "NH₃(g) → NH₂* + H*", "r²SCAN+rVV10": -1.85, "HSE06-D3(BJ)": -1.86, "rev-vdW-DF2": -1.6, "RPBE": -1.03}, {"member": "N₂H₄(g) → NH₂* + NH₂*", "r²SCAN+rVV10": -1.91, "HSE06-D3(BJ)": -1.9, "rev-vdW-DF2": -1.64, "RPBE": -0.91}, {"member": "N₂H₄(g) → N₂H₃* + H*", "r²SCAN+rVV10": -1.91, "HSE06-D3(BJ)": -1.9, "rev-vdW-DF2": -1.64, "RPBE": -0.91}, {"member": "PH₃(g) → PH₂* + H*", "r²SCAN+rVV10": -1.3, "HSE06-D3(BJ)": -1.45, "rev-vdW-DF2": -1.07, "RPBE": -0.45}, {"member": "SiH₂Cl₂(g) → SiH₂Cl* + Cl*", "note": "Its own record lists a doubt. In its lowest product a bond of the surface's own has opened. In its lowest product a fragment is also bonded to a further atom of the surface, and other members may have missed such a form.", "r²SCAN+rVV10": -0.66, "HSE06-D3(BJ)": -0.84, "rev-vdW-DF2": -0.52, "RPBE": 0.34}, {"member": "SiH₄(g) → SiH₃* + H*", "note": "Its own record lists a doubt. In its lowest product a fragment is also bonded to a further atom of the surface, and other members may have missed such a form. Its reaction energy is for the product in which SiH₃ goes to the Ga rest atom and H to the Ga adatom, and its other values are for a path on which SiH₃ goes to the Ga adatom and H to the Ga rest atom.", "r²SCAN+rVV10": -0.57, "HSE06-D3(BJ)": -0.66, "rev-vdW-DF2": -0.44, "RPBE": 0.11, "ωB97M-V": -0.58}], "agreement": {"margin": 0.03, "all methods but RPBE": {"on_each_member's_sign": {"agree": 17, "disagree": 0}, "on_each_pair's_order": {"agree": 129, "disagree": 1, "too_close_to_tell": 6}}, "all methods": {"on_each_member's_sign": {"agree": 9, "disagree": 7, "too_close_to_tell": 1}, "on_each_pair's_order": {"agree": 105, "disagree": 21, "too_close_to_tell": 10}}, "HSE06-D3(BJ) against r²SCAN+rVV10": {"on_each_member's_sign": {"agree": 17, "disagree": 0}, "on_each_pair's_order": {"agree": 129, "disagree": 1, "too_close_to_tell": 6}, "mean_difference": -0.0988, "mean_absolute_difference_as_percent_of_the_mean_size": 9.1, "mean_absolute_difference_in_changes_between_members_as_percent_of_their_mean_size": 13.4}, "rev-vdW-DF2 against r²SCAN+rVV10": {"on_each_member's_sign": {"agree": 17, "disagree": 0}, "on_each_pair's_order": {"agree": 133, "disagree": 0, "too_close_to_tell": 3}, "mean_difference": 0.194, "mean_absolute_difference_as_percent_of_the_mean_size": 16.1, "mean_absolute_difference_in_changes_between_members_as_percent_of_their_mean_size": 9.0}, "ωB97M-V against r²SCAN+rVV10": {"on_each_member's_sign": {"agree": 2, "disagree": 0}, "on_each_pair's_order": {"agree": 1, "disagree": 0}, "mean_difference": -0.065, "mean_absolute_difference_as_percent_of_the_mean_size": 8.8, "mean_absolute_difference_in_changes_between_members_as_percent_of_their_mean_size": 32.4}, "RPBE against r²SCAN+rVV10": {"on_each_member's_sign": {"agree": 9, "disagree": 7, "too_close_to_tell": 1}, "on_each_pair's_order": {"agree": 109, "disagree": 20, "too_close_to_tell": 7}, "mean_difference": 0.872, "mean_absolute_difference_as_percent_of_the_mean_size": 72.4, "mean_absolute_difference_in_changes_between_members_as_percent_of_their_mean_size": 42.6}}}]}